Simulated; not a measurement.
{"formula": "BaCaRh2In4", "space_group": "Amm2", "property": "Bader charges", "method": {"name": "r²SCAN, with Bader's analysis of the density", "program": "our DFT code", "known_error": "In our tests on over 100 crystals, our DFT code's and VASP's mean charges of an element differed by 0.01 e in the median, and by about 0.3 e at most, in perchlorates, where our DFT code's match a calculation with all the electrons."}, "notes": ["Sites are numbered by element in the order of the structure's list, and are given only where an element's atoms differ by 0.05 e or more.", "A Bader charge is not an oxidation state: in a salt it's usually smaller, and in an alloy it also counts how the atoms share the space.", "Our own script averages the atoms' charges, and gives any maximum of the density on a bond between two like atoms of a non-metal or metalloid to those atoms.", "Electrons between the atoms, as in an electride, count as an atom's unless the density has a maximum there."], "values": {"mean_charges_e": {"Ba": 1.13, "Ca": 1.39, "Rh": -1.16, "In": -0.05}, "charges_of_unlike_sites_e": {"Rh1": -1.06, "Rh2": -1.27}, "mean_basin_volumes_Å3": {"Ba": 25.6, "Ca": 15.3, "Rh": 24.5, "In": 25.7}}, "structure": {"cell": {"a": 8.072, "b": 4.415, "c": 10.806}, "sites": [["Ba", "2a", 0, 0, 0], ["Ca", "2b", 0.5, 0, 0.1141], ["Rh", "2a", 0, 0, 0.2709], ["Rh", "2b", 0.5, 0, 0.8406], ["In", "4c", 0.2052, 0, 0.7135], ["In", "4c", 0.3104, 0, 0.3992]], "relaxed_in": "r²SCAN", "starting_structure": "a calculated one from the Open Quantum Materials Database"}, "ground_state": {"method": "r²SCAN", "program": "our DFT code", "energy_above_hull_meV_per_atom": 26, "magnetic_order": "none"}, "run_times": {"this_property": ["Our DFT code, r²SCAN single point with Bader charges (8 atoms, 480 k-points): 36 s on 4 vCPUs (AMD EPYC)."]}}